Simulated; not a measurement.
{"formula": "TaPtGa", "space_group": "F-43m", "property": "point defect", "of": {"defect": "Sn on Ga's site"}, "method": {"name": "r²SCAN supercell at one k-point, searched from several starting structures in PBEsol, corrected for its size, and set against HSE06's band edges", "program": "VASP 6.6.1, with our DFT code for the band edges and the permittivity, and pydefect 0.10.1 for the correction"}, "notes": ["Charges from +1 to −1 were calculated, in a supercell of 48 atoms whose images lie 10.4 Å apart. There, at one mean-value k-point, away from Γ, VASP relaxed ten defect structures with PBEsol, and then, with r²SCAN, the best at each charge that the defect held. A relaxation stops, often at its first step in the second functional, once it is predicted to gain under 4 meV more in the first or 8 meV in the second, and that gain is counted. One that runs out of steps may have up to 50 meV left. The size correction (after Kumagai and Oba) uses a static permittivity of 24.", "Only the nearest neighbours are listed, so longer bonds may be left out.", "The remaining notes are on the crystal's structure and ground state.", "In an intermetallic compound, boride, carbide or silicide of a transition metal, the gap in r²SCAN can be too wide as well as too narrow.", "With spin–orbit coupling a gap in r²SCAN is usually too narrow, so it needn't be nearer the real one than the gap without."], "caution": "Some of these results are doubtful; see the notes after them.", "structure": {"cell": {"a": 6.018}, "sites": [["Ta", "4a", 0, 0, 0], ["Pt", "4c", 0.25, 0.25, 0.25], ["Ga", "4b", 0.5, 0.5, 0.5]], "relaxed_in": "r²SCAN", "starting_structure": "a calculated one from the Open Quantum Materials Database"}, "values": {"host_band_gap_eV": 1.63, "stable_charges": [1, 0], "further_charges_may_be_stable": true, "transition_levels": [{"charges": "+1/0", "above_valence_band_eV": 1.62, "below_conduction_band_eV": 0.01, "kind": "shallow donor"}], "formation_energy_with_fermi_level_at_valence_band_top_eV": {"+1": -0.65, "0": 0.97}, "formation_energy_with_fermi_level_in_mid_gap_eV": 0.16, "growth_for_these_energies": {"favours_the_defect": "most", "chemical_potentials_from_elements_at_0_K_eV": {"Sn": -0.17, "Ga": -0.62}, "in_equilibrium_with": ["solid Ta₃Ga₂ from the Materials Project", "solid Ta₃Pt (structure by analogy)", "solid Ta₄Pt₅Sn₅ from OQMD"]}}, "ground_state": {"method": "r²SCAN", "program": "our DFT code", "energy_above_hull_meV_per_atom": 0, "magnetic_order": "none"}, "notes_on_the_results": {"notes": ["Aligned by the mean electrostatic potential, HSE06's valence-band top lies 0.21 eV below r²SCAN's, and its conduction-band bottom 0.16 eV above r²SCAN's, whose gap is 1.26 eV with the supercell's settings. These values leave out spin–orbit coupling, which narrows the ground state's gap by 0.16 eV. Unless it is said below, a deep level stays put while those edges move, so its depth changes by that edge's shift.", "The level (+1/0) is shallow: no deeper state of its electron was found by a search that began in PBEsol, and a hydrogen-like model with a calculated band mass of 0.24 free-electron masses binds it by under 0.01 eV.", "At a charge of +1, it has 4 Pt at 2.65 Å and 6 Ta at 3.05 Å, where Ga had 4 Pt at 2.61 Å and 6 Ta at 3.01 Å.", "This method can miss carriers that trap themselves on low-spin Co in its oxides, so it may miss one on Pt here, and a shallow level may in truth be deep. At a charge of −1 the extra electrons spread widely from each of the search's usual starting structures that settled in PBEsol, whose conduction band lies too low. So four distorted starting structures were relaxed again at a k-point where that band lies 0.51 eV higher. None gave a settled structure with those electrons localised in the gap. A DX centre isn't ruled out.", "With the Fermi level less than 0.65 eV above the valence-band top its energy is below zero, so it would form until it had pushed the Fermi level back."], "on_the_method": {"known_error": "Twenty donors' levels were 0.15 eV from measured ones on average, but the seven deeper than 0.1 eV were 0.4 off and the worst 1.4; formation energies were 0.5 eV off for Schottky and Frenkel pairs, nearly all in halides, and a like calculation of neutral oxygen vacancies was 0.8 eV off."}}, "run_times": {"this_property": ["Our DFT code, r²SCAN single point (3 atoms, 6×6×6 k-mesh): 5 s on 4 vCPUs (Intel Xeon).", "Our DFT code, HSE06 single point with band energies (3 atoms, 7×7×7 k-mesh, bands at 3 k-points): 15 s on 16 vCPUs (AMD EPYC).", "Our DFT code, r²SCAN single point with band energies (3 atoms, 7×7×7 k-mesh, bands at 4 k-points): 6 s on 4 vCPUs (Intel Xeon).", "Our DFT code, r²SCAN DFPT Γ-point phonons, permittivity and Born charges with their ground state (3 atoms, 432 k-points, 1,024-point k-mesh for the density and further k-points of its own for the field's response): 24 s on 4 vCPUs (AMD EPYC).", "pydefect, finite-size charge corrections, 9 runs: 2 to 3 s each on 4 vCPUs, summing to 23 s.", "Its runs, timed or not, include those on the perfect crystal, and any on an element, but not those behind its hull of competing phases."]}}